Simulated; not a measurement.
{"what": "The passage of one Ni atom through monolayer 1H-TaS₂ with two S vacancies, one in each face and as close as they can be.", "series": ["Metals through monolayer 1H-TaS₂ with two S vacancies, one in each face and as close as they can be (the metal changes)", "Ni through openings in monolayer 1H-TaS₂ (the opening changes)", "Ni through sheets with two chalcogen vacancies, one in each face and as close as they can be (the sheet changes)"], "method": "Plane-wave PAW DFT in our DFT code, with a smooth cutoff about 480 eV, Gaussian smearing of 0.1 eV, a dipole correction and a search for lower electronic states at each minimum and top. Structures, and every value that names no other method, are from rev-vdW-DF2 on a shifted 2×2 k-mesh, at its own lattice constant. The values of r²SCAN+rVV10, RPBE are single points at those structures, and not their own minima or saddles. RPBE has no dispersion. In our tests r²SCAN+rVV10 made cells of this sheet magnetic with no guest, which is probably false and makes that method's values noisy. Each value under energies includes the change that rev-vdW-DF2 gave on a shifted 4×4 k-mesh. The periodic cell is neutral, with one guest, and the sheet free-standing, with no substrate, metal film or field. Energies are static, with no zero-point or thermal terms, and with collinear spin and no spin–orbit coupling.", "search": "The learned potential PET-MAD-S 1.6 proposed the structures: it dropped the atom on up to ten spots of each face (or of one, where they're alike) and put it at 16 random places in the sheet, all within 2.5 Å of the defect's middle, and relaxed 14 ways through, of which 1 had its minima relaxed in DFT. The minima and tops given here were then relaxed in rev-vdW-DF2, with every atom free and the cell fixed, the tops by a climbing elastic band. The atom was also dropped into the widest channel in rev-vdW-DF2 itself. The path is the lowest over all those hops, which may be joined through copies by symmetry. Hops that looked far lower than the highest weren't climbed. No path was tried on which the atom stays behind in place of one of the sheet's, so a lower route may exist.", "lab_check": "The barriers are unchecked, as we found no measured one for a metal's passage through a known opening. Against related measurements, mostly on supported sheets or bulk crystals, r²SCAN+rVV10 missed two of our marks. Taking a top under the free atom's energy plus 0.3 eV as passable, it gave 4 of 5 reported outcomes (3 of them inferred with DFT's help), but not the only one that was blocked, Au at bilayer silica. For K on graphene it gave a binding 46% (0.46 eV) stronger, and a height just over 7% lower, than those on graphite, against marks of 25% and 7%. It met our marks on 6 bond lengths in graphene's holes (1.2% off on average; 4 are EXAFS fits of N-doped carbon powders) and on adatoms' sites and magnetism (5 of 6 right, but not Co's site).", "known_errors": "The search can miss a lower path or minimum. A second one, with other random starts and twice the effort, moved 5 of 58 random cases' barriers by over 0.1 eV: one down by 0.4 eV (53%), and four up by 8 to 14%. Another learned potential led DFT to a barrier over 0.1 eV lower in 2 of 27 (by 4 to 5%), and to such a deeper minimum in 1 of 28 (by 7% of its binding). Cells about twice as large moved 10 barriers by 0.05 eV on average (1.5% of their mean, but 45% of the smallest), and their binding energies by up to 7%, though the cases that depend most on the k-mesh weren't among them. In 4 cases VASP, on the same structures, differed by up to 0.02 eV in the barrier (at most 8%) and up to 0.13 eV in the binding energy (29% of that one).", "definitions": "A minimum counts if the guest has pulled none of the sheet's atoms from its place and lies within 3.3 Å of the defect's axis, or else only where no other was found. A landing is the lowest such one that an atom dropped from that side relaxed into, which can lie within the sheet, or at which the proposed paths stopped at over 2.1 Å from the middle on that side, if the way from there has the same top. A barrier is the path's top over that landing, so it leaves out the energy to get away again afterwards. The binding energy is the free atom's and the empty sheet's, less that of the deepest minimum that counts, which needn't lie on the path. A height is over the sheet's middle plane, as that lies about the atom. The solid metal is fcc Ni.", "empty_sheet": {"cell": "Ta16S30", "unstrained_lattice_constant_A": 3.325, "faces_are_alike": true, "widest_straight_channel_radius_to_the_nuclei_A": 1.89, "cell_moment_muB": {"rev-vdW-DF2": 0.0, "r²SCAN+rVV10": 0.36, "RPBE": 0.0}, "work_function_of_the_upper_face_eV": 5.96, "about": "This is the lowest form that was found from starts near the plain cut. One whose atoms have hopped to other sites could be lower.", "largest_move_as_the_opening_relaxed_A": 0.08}, "free_atom_moment_muB": {"rev-vdW-DF2": 2.0, "r²SCAN+rVV10": 2.0, "RPBE": 2.0}, "energies": {"barrier_from_above_eV": {"rev-vdW-DF2": 0.85, "r²SCAN+rVV10": 0.81, "RPBE": 1.06}, "binding_energy_eV": {"rev-vdW-DF2": 5.07, "r²SCAN+rVV10": 4.81, "RPBE": 4.19}, "top_over_the_free_atom_eV": {"rev-vdW-DF2": -4.22, "r²SCAN+rVV10": -3.99, "RPBE": -3.13}, "deepest_minimum_over_the_solid_metal_eV": {"rev-vdW-DF2": -0.19}, "top_over_the_solid_metal_eV": {"rev-vdW-DF2": 0.66}, "deepest_minimum_over_an_adatom_on_the_perfect_sheet_eV": {"rev-vdW-DF2": -0.76, "r²SCAN+rVV10": -0.81, "RPBE": -0.73}, "top_over_an_adatom_on_the_perfect_sheet_eV": {"rev-vdW-DF2": 0.08, "r²SCAN+rVV10": 0.0, "RPBE": 0.32}}, "agreement": {"barrier_from_above": "The 3 functionals span 0.25 eV (29% of rev-vdW-DF2's value), and agree on the sign.", "binding_energy": "The 3 functionals span 0.88 eV (17% of rev-vdW-DF2's value), and agree on the sign.", "top_over_the_free_atom": "The 3 functionals span 1.09 eV (26% of rev-vdW-DF2's value), and agree on the sign."}, "rates": {"about": "log₁₀ of the passages a second of an atom at the upper landing, by Arrhenius's law with an assumed, and not calculated, attempt frequency of 10¹³ per second. It leaves out getting away on the far side, and the atom's leaving by easier ways.", "at_100_C": {"rev-vdW-DF2": 1.5, "r²SCAN+rVV10": 2.1, "RPBE": -1.3, "spread_in_decades": 3.4}, "at_400_C": {"rev-vdW-DF2": 6.6, "r²SCAN+rVV10": 6.9, "RPBE": 5.1, "spread_in_decades": 1.9}}, "landing_from_above": {"height_A": 1.19, "nearest_neighbours_A": {"Ta": [2.45, 2.45, 2.46]}, "guest_hirshfeld_moment_muB": 0.0, "guest_bader_charge_e": -0.53, "largest_move_of_a_sheet_atom_A": 0.25, "cell_moment_muB": {"rev-vdW-DF2": 0.0, "r²SCAN+rVV10": 0.23, "RPBE": 0.0}, "work_function_of_the_upper_face_eV": 5.87}, "top_of_the_path": {"height_A": -0.0, "nearest_neighbours_A": {"Ta": [2.33, 2.34, 2.34]}, "guest_hirshfeld_moment_muB": 0.0, "guest_bader_charge_e": -0.66, "largest_move_of_a_sheet_atom_A": 0.46, "cell_moment_muB": {"rev-vdW-DF2": 0.0, "r²SCAN+rVV10": 1.15, "RPBE": 0.0}, "work_function_of_the_upper_face_eV": 5.93, "energy_of_bending_the_sheet_alone_eV": 0.61}, "path": {"about": "From above to below, in rev-vdW-DF2, without the finer mesh. Energies count from the landing from above, and the images' include the smearing's entropy.", "steps": [{"minimum_eV": 0.0, "height_A": 1.19, "nearest_neighbours_A": {"Ta": [2.45, 2.45, 2.46]}}, {"hop": "climbed", "top_eV": 0.85, "images_height_A": [1.19, 0.97, 0.68, 0.32, -0.0, -0.35, -0.69, -0.99, -1.19], "images_eV": [0.0, 0.09, 0.38, 0.7, 0.85, 0.67, 0.36, 0.07, 0.0], "images_cell_moment_muB": [0, 0, 0, 0, 0, 0, 0, 0, 0]}, {"minimum_eV": 0.0, "height_A": -1.19, "nearest_neighbours_A": {"Ta": [2.45, 2.45, 2.46]}}], "crosses_this_far_from_the_axis_A": 0.0}, "structures": {"about": "Cartesian positions in Å, from rev-vdW-DF2, of the guest and of 24 of the sheet's atoms about its way.", "cell": [[13.302, 0.0, 0.0], [-6.651, 11.52, 0.0], [0.0, 0.0, 17.0]], "empty": ["Ta -1.70 0.98 0.00", "Ta -3.27 3.82 0.00", "S -1.63 2.81 1.59", "S -1.63 2.81 -1.59", "Ta 1.66 -4.81 0.00", "Ta 0.00 -1.87 0.00", "S 1.60 -2.83 1.56", "S 1.60 -2.83 -1.56", "Ta 1.62 0.94 0.00", "S 3.25 0.03 1.56", "S 3.25 0.03 -1.56", "Ta -0.02 3.83 0.00", "S 1.65 2.81 1.55", "S 1.65 2.81 -1.55", "Ta 3.28 -1.90 0.00", "Ta 4.99 0.97 0.00", "Ta 3.32 3.88 0.00", "Ta -4.94 0.92 0.00", "S -3.25 0.01 1.59", "S -3.25 0.01 -1.59", "Ta -1.70 -4.82 0.00", "Ta -3.33 -1.90 0.00", "S -1.61 -2.83 1.55", "S -1.61 -2.83 -1.55"], "landing_from_above": ["Ni -0.02 0.02 1.16", "Ta -1.86 1.07 -0.08", "Ta -3.34 3.79 -0.01", "S -1.64 2.85 1.57", "S -1.63 2.89 -1.63", "Ta 1.62 -4.80 0.00", "Ta 0.00 -2.12 -0.03", "S 1.65 -2.85 1.59", "S 1.67 -2.85 -1.60", "Ta 1.84 1.06 -0.03", "S 3.30 -0.01 1.59", "S 3.31 -0.02 -1.60", "Ta 0.01 3.84 0.01", "S 1.64 2.86 1.59", "S 1.64 2.88 -1.61", "Ta 3.33 -1.93 0.02", "Ta 4.97 1.00 0.00", "Ta 3.35 3.80 0.01", "Ta -4.95 1.00 -0.01", "S -3.29 -0.01 1.57", "S -3.32 -0.03 -1.63", "Ta -1.62 -4.80 0.01", "Ta -3.32 -1.93 0.01", "S -1.66 -2.85 1.59", "S -1.67 -2.86 -1.61"], "top_of_the_path": ["Ni 0.00 0.00 0.00", "Ta -2.03 1.17 0.00", "Ta -3.35 3.85 0.00", "S -1.65 2.91 1.62", "S -1.65 2.91 -1.62", "Ta 1.66 -4.82 0.00", "Ta -0.01 -2.33 0.01", "S 1.70 -2.89 1.62", "S 1.69 -2.89 -1.61", "Ta 2.02 1.17 -0.01", "S 3.35 -0.02 1.61", "S 3.35 -0.02 -1.62", "Ta -0.01 3.88 0.00", "S 1.65 2.92 1.61", "S 1.65 2.92 -1.62", "Ta 3.36 -1.94 0.00", "Ta 5.01 0.98 0.00", "Ta 3.36 3.85 0.00", "Ta -5.01 0.97 0.00", "S -3.35 -0.03 1.62", "S -3.35 -0.03 -1.62", "Ta -1.65 -4.84 0.00", "Ta -3.36 -1.93 0.00", "S -1.70 -2.89 1.62", "S -1.70 -2.89 -1.61"]}, "run_times": ["relaxation with rev-vdW-DF2 in our DFT code (3 atoms): 9 s on 8 vCPUs (AMD EPYC).", "starting structures, relaxed by the learned potential PET-MAD-S 1.6 (46 atoms): 27 s on 4 vCPUs (AMD EPYC).", "rev-vdW-DF2 relaxations in our DFT code, with searches for lower electronic states, 21 runs (46 to 47 atoms): 79 to 463 s each on 16 vCPUs (AMD EPYC).", "a search for resting places and paths, by the learned potential PET-MAD-S 1.6 (47 atoms): 519 s on 8 vCPUs (AMD EPYC).", "rev-vdW-DF2 climbing elastic band in our DFT code, with a search for lower electronic states at its top, 2 runs (47 atoms): 493 to 509 s each on 16 vCPUs (AMD EPYC).", "single points in our DFT code, with searches for lower electronic states, by rev-vdW-DF2, r²SCAN+rVV10, RPBE, 4 runs (1 to 47 atoms): 522 to 1,982 s each on 16 vCPUs (AMD EPYC).", "single points in our DFT code, with searches for lower electronic states, by rev-vdW-DF2 (46 atoms): 173 s on 16 vCPUs (AMD EPYC).", "rev-vdW-DF2 relaxation of the solid metal in our DFT code (1 atoms): 10 s on 8 vCPUs (AMD EPYC)."]}